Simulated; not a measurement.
{"formula": "ZnAlCr4S8", "space_group": "F-43m", "property": "lattice thermal conductivity", "of": {"temperature_K": 600}, "method": {"name": "the phonons' Boltzmann equation with three-phonon, four-phonon and isotope scattering but none by electrons or spins, and wave-like tunnelling between branches, on forces from r²SCAN", "program": "The DFT code, phono3py 4.13 and FourPhonon 1.3, with our own scripts for the force constants", "known_error": "In our test on six metals, against the lattice's part in published calculations that have the electrons' scattering, three came within 15% and three were about 2 to 4 times too high, and four carbides and nitrides that we checked for their high values were 4 to 9 times too high."}, "notes": ["The crystal is taken as perfectly ordered, and any mixing of its elements on one kind of site, as in a solid solution, would usually lower the conductivity, and greatly if their masses differ widely.", "The conductivity is a mean over directions, for the perfect lattice as it is at 0 K, whether or not that survives to this temperature.", "The force constants were fitted to the forces in 56 randomly displaced supercells, without the long-range forces of Born charges, which need a gap.", "The forces are those of the ferromagnetic state that was calculated, at 0 K. Heat that the spins carry is left out, and so is their scattering of phonons. That scattering would lower the lattice's part, above all where the spins are disordered.", "In r²SCAN the crystal has no gap, or one of under 0.1 eV. Heat that electrons carry, which is most of a good metal's, is left out, and so is their scattering of phonons. In our test, InAs, InSb and black phosphorus, whose calculated gaps are under 0.1 eV, came within 13% of their measured conductivities. Cu, TiC and θ-TaN came within 15% of the lattice's part in published calculations that have that scattering, but W was 4 times as high. Al was about 2 to 3.5 times as high as published even without it. TiN, HfN, TaC and NbC, which were checked for their high values, were 4 to 9 times as high as published lattice parts.", "The strongest bonds set the cubic forces' share, which says little of a loosely held atom.", "The carriers' medians are weighted by the heat that each mode carries, and that of the free path needn't be the product of the other two. These medians follow whichever modes still carry the heat, so more scattering can raise them.", "Branches are counted from the lowest at each wavevector.", "The phonons' mesh has 729 wavevectors, and a listed mode's share of the heat is that of all its equivalent wavevectors together. The modes nearest Γ also stand for the longer waves that the mesh misses, so their shares, and those of the lowest frequencies, depend on the mesh.", "Tunnelling between branches is in the conductivity, and is left out of the shares of the heat and of the medians.", "An element's sites are numbered in the order in which the structure lists them.", "The heat capacity and the diffusivity too are the vibrations' alone.", "The supercells' electrons are smeared by 0.2 eV, which weakens any anomaly that comes from the Fermi surface.", "Wavevectors q are in the reciprocal axes of the conventional cell.", "The remaining notes are on the crystal's structure and ground state.", "Without a U, r²SCAN can turn an insulating sulfide or selenide with moments into a metal, as r²SCAN did GaV₄S₈ in our tests, though most such metals had no gap in HSE06 either.", "r²SCAN can give a metal moments that are too large, or that the real one lacks, and can choose the wrong order."], "caution": "Some of these results are doubtful; see the notes after them.", "values": {"conductivity_W_per_m_K": 6.1, "isotopically_pure_conductivity_W_per_m_K": 6.2, "conductivity_in_100_nm_grains_W_per_m_K": 3.6, "frequency_below_which_heat_is_carried_in_100_nm_grains_cm-1": {"50%": 75, "90%": 196}, "percent_of_heat_by_the_lowest_three_branches_in_100_nm_grains": 77, "lattice_thermal_diffusivity_mm2_per_s": 2.7, "isochoric_heat_capacity_MJ_per_m3_K": 2.24, "heat_carriers": {"median_free_path_nm": 65, "median_speed_km_per_s": 3.4, "median_lifetime_ps": 17, "percent_of_heat_capacity_that_carries_half_the_heat": 0.53}, "frequency_below_which_heat_is_carried_cm-1": {"50%": 57, "90%": 153}, "percent_of_heat_by_frequency_cm-1": {"0 to 25": 8, "25 to 50": 36, "50 to 75": 20, "75 to 100": 19, "100 to 125": 4, "125 to 150": 2, "150 to 175": 3, "175 to 200": 2, "200 to 225": 2, "over 225": 4}, "percent_of_heat_by_branch": {"1": 23, "2": 36, "3": 27, "4": 1, "5": 1, "6": 0, "7 to 42": 12}, "modes_that_carry_the_most_heat": [{"branch": 3, "at": "q = (1/9, 1/9, 1/9)", "equivalent_wavevectors": 8, "frequency_cm-1": 42, "speed_km_per_s": 6.5, "lifetime_ps": 45, "percent_of_heat": 10.7}, {"branch": 2, "at": "q = (2/9, 2/9, 0)", "equivalent_wavevectors": 12, "frequency_cm-1": 39, "speed_km_per_s": 3.7, "lifetime_ps": 56, "percent_of_heat": 5.1}, {"branch": 2, "at": "q = (1/3, 1/9, 1/9)", "equivalent_wavevectors": 24, "frequency_cm-1": 44, "speed_km_per_s": 3.4, "lifetime_ps": 34, "percent_of_heat": 4.7}, {"branch": 2, "at": "q = (1/9, 1/9, 1/9)", "equivalent_wavevectors": 8, "frequency_cm-1": 21, "speed_km_per_s": 3.2, "lifetime_ps": 70, "percent_of_heat": 4.1}, {"branch": 1, "at": "q = (1/9, 1/9, 1/9)", "equivalent_wavevectors": 8, "frequency_cm-1": 21, "speed_km_per_s": 3.2, "lifetime_ps": 70, "percent_of_heat": 4.1}, {"branch": 1, "at": "q = (2/9, 0, 0)", "equivalent_wavevectors": 6, "frequency_cm-1": 28, "speed_km_per_s": 3.7, "lifetime_ps": 71, "percent_of_heat": 3.8}, {"branch": 2, "at": "q = (2/9, 0, 0)", "equivalent_wavevectors": 6, "frequency_cm-1": 28, "speed_km_per_s": 3.7, "lifetime_ps": 71, "percent_of_heat": 3.8}, {"branch": 3, "at": "q = (1/3, 1/9, 1/9)", "equivalent_wavevectors": 24, "frequency_cm-1": 75, "speed_km_per_s": 5.8, "lifetime_ps": 9.0, "percent_of_heat": 3.6}], "heat_capacity_weighted_anharmonic_linewidth_percent_of_frequency": 2.1, "cubic_forces_at_classical_thermal_displacements_percent_of_harmonic": 25, "four_phonon_percent_of_heat_carrying_phonons_scattering": 7, "tunnelling_percent_of_conductivity": 5}, "structure": {"cell": {"a": 10.011}, "sites": [["Zn", "4a", 0, 0, 0], ["Al", "4c", 0.25, 0.25, 0.25], ["Cr", "16e", 0.6266, 0.6266, 0.6266], ["S", "16e", 0.3819, 0.3819, 0.3819], ["S", "16e", 0.8659, 0.8659, 0.8659]], "relaxed_in": "r²SCAN", "starting_structure": "a guess, made by putting other elements into another crystal's structure, and relaxing or resizing it with learned potentials"}, "ground_state": {"method": "r²SCAN", "program": "dft", "energy_above_hull_meV_per_atom": 20, "magnetic_order": "ferromagnetic"}, "notes_on_the_results": {"notes": ["Its phonons live so long that scattering by electrons, which is left out, may well dominate. So the conductivity may be several times too high, and fall too fast with temperature.", "The conductivity would be 8% higher without four-phonon scattering, and 1% lower in the relaxation-time approximation.", "Our own correction for the longest sound waves, which phono3py's mesh samples poorly, gives 14% of the conductivity.", "The grains' walls are taken to scatter every phonon. The conductivity in grains includes 0.30 W/(m K) of tunnelling, which was calculated again with the walls' scattering added to the modes' widths.", "Tunnelling isn't calculated again for the mean values without four-phonon scattering and with one isotope of each element, but is held at 0.30 W/(m K).", "By the fitted force constants, the lowest optical mode at Γ is 121 cm⁻¹, with 60% of its kinetic energy on Zn, 22% on S (11% on S2 and 11% on S1) and 18% on Cr; and the lowest mode of the waves that double the cell, at L, is 77 cm⁻¹, moving the atoms mostly across the wavevector, with 42% of its kinetic energy on S (26% on S2 and 16% on S1), 39% on Cr and 18% on Zn. A mode can be low because its atoms are heavy, so these shares needn't show which atom is held most loosely.", "A separate calculation of its harmonic spectrum, by frozen waves, found no imaginary mode at its own wavevectors.", "The remaining notes are on the crystal's structure and ground state.", "The ground state's Fermi level lies about 0.8 eV above a gap of about 0.9 eV, with 1 electron between them for every 14 atoms."]}, "run_times": {"this_property": ["Drawing of randomly displaced supercells: 1 s on 4 vCPUs (AMD EPYC).", "r²SCAN single point, 60 runs (spin-polarised): from 27 s (42 atoms, 24 k-points) to 3.0 min (70 atoms, 50 k-points) on 16 vCPUs (AMD EPYC), summing to 53 min.", "phono3py and FourPhonon, phonon Boltzmann transport with three-phonon scattering and randomly sampled four-phonon processes, after a fit of force constants to given forces (14 atoms, 729 three-phonon q-points): 86 s on 16 vCPUs (AMD EPYC).", "Together these used 15 vCPU-hours."]}}